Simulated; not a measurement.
{"formula": "ZrSiO4", "space_group": "I4_1/amd", "property": "the elastic constants, and the bulk, shear and Young's moduli, in a hybrid", "method": {"name": "small strains in a hybrid, starting from the crystal as relaxed in r²SCAN0", "program": "dft", "run_in": "r²SCAN0", "as_run": ["The DFT code strained the relaxed crystal in r²SCAN0. Its stresses are corrected for a coarse k-mesh by runs of r²SCAN."], "in_general": "The crystal is strained slightly along each independent direction, in the hybrid that relaxed it and its own magnetic order. Each cell's atoms are relaxed on a coarse k-mesh, and r²SCAN's change of stress on a fine one corrects for that, except in a magnetic or correlated insulator, or where a strain nearly closes r²SCAN's gap. The moduli are Hill's means at 0 K. The DFT code relaxes the crystal and each strained cell's atoms, and gives the stresses. Our own scripts combine them and fit the constants."}, "notes": ["The DFT code strained the relaxed crystal in r²SCAN0. Its stresses are corrected for a coarse k-mesh by runs of r²SCAN."], "structure": {"origin_choice": 2, "cell": {"a": 6.587, "c": 5.954}, "sites": [["Zr", "4a", 0, 0.75, 0.125], ["Si", "4b", 0, 0.25, 0.375], ["O", "16h", 0, 0.0661, 0.196]], "relaxed_in": "r²SCAN0", "starting_structure": "a measured one from the Crystallography Open Database"}, "values": {"bulk_modulus_in_GPa": 241, "shear_modulus_in_GPa": 113, "Young's_modulus_in_GPa": 294}, "notes_on_the_results": {"notes": ["Elastic constants in GPa (atoms relaxed under strains of about 1%, x along a and y in the plane of a and b): C₁₁ = 446, C₁₂ = 70.9, C₁₃ = 163, C₃₃ = 514, C₄₄ = 117, C₆₆ = 51.0.", "A polycrystal, by Hill's mean: bulk modulus 241 GPa, shear modulus 113 GPa, Young's modulus 294 GPa, Poisson's ratio 0.30.", "Held at the hybrid's lattice and not its own, and with its atoms relaxed, r²SCAN gives a bulk modulus of 244 GPa and a shear modulus of 110 GPa."]}, "run_times": {"this_calculation": ["r²SCAN relaxation in a fixed cell for the elastic constants (12 atoms, 192 k-points, 4 steps): 27 s on 4 vCPUs (Intel Xeon).", "r²SCAN relaxation in a fixed cell for the elastic constants, 4 runs (12 atoms, 192 k-points): from 8 s (5 steps) to 18 s (7 steps) on 16 vCPUs (AMD EPYC), summing to 50 s.", "r²SCAN0 relaxation in a fixed cell for the elastic constants, 4 runs (12 atoms, 3×3×3 k-mesh): from 23 s to 79 s (both of those: 3 steps) on 16 vCPUs, summing to 3.8 min.", "r²SCAN single point for the elastic constants, 8 runs (12 atoms): from 2 s (3×3×3 k-mesh) to 9 s (192 k-points) on 4 vCPUs, summing to 38 s.", "Together these used 79 vCPU-minutes."]}}